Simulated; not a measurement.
{"formula": "LiPdAlF6", "space_group": "P-31c", "property": "altermagnetism and spin splitting", "method": {"name": "r²SCAN", "program": "dft", "known_error": "Its classing of a given order agreed with a second analysis for all 137 antiferromagnets in our tests, and r²SCAN overstated the largest splitting by 40% in the one metal that we set against photoemission (Yang et al., arXiv:2405.12575)."}, "notes": ["In the calculated order, spins are opposed in all of the Pd–Pd pairs at 4.57 Å and in none at 4.97 Å. The real crystal's pattern can be another.", "A mean splitting is over a k-mesh with points where symmetry allows no splitting, which in our tests made it typically 5% too low, and can hide most of a small one.", "The remaining notes are on the crystal's structure and ground state.", "r²SCAN can choose the wrong magnetic order, or give one to a crystal that really has none."], "caution": "The crystal's structure or ground state is in some doubt; see the notes after the results.", "structure": {"cell": {"a": 4.974, "c": 9.133}, "sites": [["Li", "2c", "1/3", "2/3", 0.25], ["Pd", "2b", 0, 0, 0], ["Al", "2d", "2/3", "1/3", 0.25], ["F", "12i", 0.0265, 0.372, 0.639]], "relaxed_in": "r²SCAN", "starting_structure": "a calculated one from the Materials Project"}, "values": {"is_altermagnet": true, "largest_spin_moment_within_a_sphere_μB": 1.48, "wave_type": "g", "mean_splitting_in_the_top_1_eV_of_filled_states_eV": 0.002, "mean_splitting_in_the_bottom_1_eV_of_empty_states_eV": 0.002, "largest_splitting_in_those_filled_states_eV": 0.021, "is_clearly_below_other_sorts_of_order": true, "best_other_order_less_best_altermagnet_meV_per_magnetic_atom": 3.1}, "ground_state": {"method": "r²SCAN", "program": "dft", "energy_above_hull_meV_per_atom": 0, "magnetic_order": "antiferromagnetic"}, "notes_on_the_results": {"notes": ["It is an altermagnet, of g-wave type. No translation or inversion takes one spin's atoms to the other's, but a twofold rotation does. So the two spins' bands are split, with a sign that changes across four surfaces through Γ. Of the orders that were searched, the best that isn't an altermagnet lies 3.1 meV per Pd higher. That compares the best order of each sort on the structure and k-points of the search's rougher runs, and so leaves out what each gains by relaxing. An order that alternates from cell to cell is no altermagnet. For each of the 3 distinct ways to double the cell, the one that is most like this order was also run, with no atom moved from this order's own relaxed structure. The lowest of those, which alternates across the (001) planes, lies 4.1 meV per Pd higher. The energy that is given for the best other order counts the lowest of the doubled cells too.", "The splittings leave out spin–orbit coupling, and are between each band and the same band of the other spin at its k-point. The largest splitting found in the top 1 eV of the filled states is 0.021 eV, between −0.05 and −0.03 eV from the valence top, at a point near k = (0.33, 0, 0.33). Bands are paired in order of energy, which understates a splitting where they cross. Here k is in the reciprocal axes of the conventional cell.", "The remaining notes are on the crystal's structure and ground state.", "Without a U, the gap in r²SCAN of a compound with moments on an open d shell can be several times too narrow."]}, "run_times": {"this_property": ["r²SCAN single point, 4 runs (spin-polarised): from 9 s (18 atoms, 144 k-points) to 28 s (36 atoms, 72 k-points) on 16 vCPUs (AMD EPYC), summing to 67 s."]}}